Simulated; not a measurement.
{"formula": "Pt2NbGe", "space_group": "Pmma", "property": "orbital make-up of the electronic states", "method": {"name": "r²SCAN, with Löwdin's projections of the states", "program": "our DFT code", "known_error": "In our tests on 61 crystals, our DFT code and VASP agreed within 0.05 eV on a centre and 1 point on a share nine times in ten, but another choice of orbitals often changes a share by 10 to 60% of itself, and typically moves a centre by 0.1 eV, or by 0.3 for an early metal's d and 0.7 for a metal's p."}, "notes": ["Our DFT code projects the states on free atoms' orbitals, made orthogonal by Löwdin's method, and our own script averages over energy, so counts and shares are approximate.", "A shell's centre is the mean energy of the middle 80% of its filled states, over all its element's atoms, and its marks are the means around their 10% and 90% points. Its count includes its share of the bonds, so a formally empty shell has one too.", "Energies are from the Fermi level, and states are counted down to −12 eV, or −17 for Nb 4d, Ge 4s and Ge 4p. A shell may have gaps between its marks, so its centre is a mean and needn't be a level. Weight in a distant band can pull a mark far out, and the centre too.", "Densities of states are of both spins, and are converged to about 5%, except beside narrow peaks and in dips. Those at the Fermi level are averaged over about 0.1 eV, so beside a steep edge they take in its tail.", "The rest of the states lies in shells that aren't named, such as most elements' outer s, or in no orbital, as between the atoms. Most metals' empty p shells aren't projected on, so their neighbours' counts and shares take in part of that weight.", "These states are calculated without spin–orbit coupling, which would split Pt 5d."], "structure": {"cell": {"a": 7.299, "b": 2.882, "c": 6.31}, "sites": [["Pt", "4i", 0.0587, 0, 0.2227], ["Nb", "2f", 0.25, 0.5, 0.9202], ["Ge", "2e", 0.25, 0, 0.553]], "relaxed_in": "r²SCAN", "starting_structure": "a calculated one from the Alexandria database"}, "values": {"filled_shells": {"Pt 5d": {"electrons_per_atom": 8.9, "centre_eV": -3.98, "lower_mark_eV": -5.9, "upper_mark_eV": -1.9}, "Nb 4d": {"electrons_per_atom": 4.2, "centre_eV": -3.12, "lower_mark_eV": -6.3, "upper_mark_eV": -0.5}, "Ge 4s": {"electrons_per_atom": 1.4, "centre_eV": -9.1, "lower_mark_eV": -11.3, "upper_mark_eV": -3.1}, "Ge 4p": {"electrons_per_atom": 2.7, "centre_eV": -4.04, "lower_mark_eV": -7.5, "upper_mark_eV": -1.0}}, "states_at_the_fermi_level_per_eV_per_atom": 0.56, "mean_states_per_eV_per_atom_in_ranges_from_the_fermi_level": {"−1.5 to 0 eV": 0.54, "−0.3 to 0 eV": 0.48, "0 to 0.3 eV": 0.51, "0 to 1.5 eV": 0.55}, "shares_at_the_fermi_level_percent": {"Nb 4d": 42, "Pt 5d": 33, "Ge 4p": 14, "Ge 4s": 2, "the rest": 9}, "states_at_the_fermi_level_per_eV_per_atom_of_its_element": {"Pt 5d": 0.37, "Nb 4d": 0.94, "Ge 4s": 0.055, "Ge 4p": 0.31}}, "ground_state": {"method": "r²SCAN", "program": "our DFT code", "energy_above_hull_meV_per_atom": 58, "magnetic_order": "none"}, "notes_on_the_results": {"notes": ["Within 1.5 eV of the Fermi level the density of states, per eV and atom and averaged over about 0.1 eV, is highest (0.71) at +0.85 eV. Within 1.5 eV of the Fermi level it is lowest (0.39) at +0.35 eV."]}, "run_times": {"this_property": ["Our DFT code, r²SCAN single point with density of states (8 atoms, 360 k-points, 2,277-point k-mesh for the density of states): 22 s on 16 vCPUs (AMD EPYC)."]}}